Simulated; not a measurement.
{"formula": "CuSI", "space_group": "C2/m", "property": "relaxed structure and formation energy", "method": {"name": "r²SCAN+rVV10", "program": "dft", "known_error": "On layered crystals in our tests, it missed measured formation enthalpies by 0.08 eV per atom and volumes by 1.9% on average. Its competing phases and elements may have used any of our builds. Put on one zero, their energies agreed within 0.13 meV per atom in nine of ten, but about one magnetic run in fifty ended in another state."}, "notes": ["A learned potential took the relaxation's first steps, and DFT finished it. No distortion of lower symmetry was looked for, except any that an order of spins or orbitals brings, so the crystal may be unstable against one.", "The values with spin–orbit coupling rest on a further run, with no atom moved. All the others leave it out.", "The hull is built from a list of measured and predicted phases of these elements, in the same method. Most of those were relaxed by a learned potential and then loosely by DFT, which in a few left the potential's cell as it was.", "In our tests the cohesive energies of 22 transition metals missed by 0.4 eV per atom on average, and a compound carries its elements' errors in proportion.", "The states at the Fermi level are averaged over about 0.1 eV.", "The formation energy is relative to fcc Cu, orthorhombic S₈ and solid I₂.", "Our list of phases has no other structure of this formula, so none was compared.", "r²SCAN binds monovalent Cu in halides too weakly against divalent Cu and the metal, by 0.3 to 0.5 eV for each Cu atom in our tests against measurement. So it makes the real CuCl, CuBr and CuI unstable, and halides with less Cu too stable."], "structure": {"cell": {"a": 8.881, "b": 3.69, "c": 9.315, "beta": 95.09}, "sites": [["Cu", "4i", 0.2186, 0, 0.1635], ["S", "4i", 0.3903, 0, 0.9605], ["I", "4i", 0.1443, 0, 0.6732]], "relaxed_in": "r²SCAN+rVV10", "before_relaxation": {"source": "a calculated one from the Alexandria database", "space_group": "C2/m", "cell": {"a": 9.185, "b": 3.711, "c": 9.963, "beta": 99.67}, "sites": [["Cu", "4i", 0.2251, 0, 0.1563], ["S", "4i", 0.3887, 0, 0.9653], ["I", "4i", 0.1432, 0, 0.6805]]}}, "values": {"formation_energy_eV_per_atom": -0.131, "energy_above_hull_meV_per_atom": 63, "cohesive_energy_eV_per_atom": 3.02, "band_gap_eV": 0.0, "states_at_fermi_level_per_eV_per_atom": 0.45, "unenhanced_sommerfeld_coefficient_mJ_per_K2_per_mol_of_atoms": 1.06, "density_g_per_cm3": 4.86, "volume_Å3_per_atom": 25.34, "magnetic_order": "none", "formation_energy_with_spin_orbit_eV_per_atom": -0.128, "band_gap_with_spin_orbit_eV": 0.0, "states_at_fermi_level_with_spin_orbit_per_eV_per_atom": 0.46, "dimensions_of_bonding": 2, "is_polar": false, "nearest_neighbours_Å": {"S–S": 2.02, "Cu–S": 2.34, "Cu–I": 2.62}, "neighbours": {"Cu": "3 S (2 at 2.34 and 1 at 2.53 Å) and 2 I at 2.62 Å [distorted CuS₃I₂ square pyramid]", "S": "1 S at 2.02 Å and 3 Cu (2 at 2.34 and 1 at 2.53 Å)", "I": "2 Cu at 2.62 Å (89° apart)"}, "shortest_distances_of_other_pairs_Å": {"Cu–Cu": 3.65}, "lowest_mixture_of_other_formulas": [{"formula": "CuS", "space_group": "R-3m", "share_of_atoms": 0.667, "formation_energy_eV_per_atom": -0.291, "structure_is_from": "our own calculations"}, {"formula": "I2", "share_of_atoms": 0.333}], "energy_above_that_mixture_meV_per_atom": 63}, "notes_on_the_results": {"notes": ["Through its 3 S and 2 I, Cu shares edges with 4 Cu.", "The strongest bonds, judged by their lengths, form layers, and the shortest contact between those is I–I at 3.94 Å.", "The CuS in the mixture lies 8 meV per atom below a measured form, which is in space group P6_3/mmc (COD 9009723).", "No lower state came from starting with parallel or opposed spins."]}, "run_times": {"relaxation_and_ground_state": ["The learned potential PET-MAD, first guess at the structure, which DFT may not use (6 atoms): 9 s on 4 vCPUs (Intel Xeon).", "r²SCAN+rVV10 single point, 4 runs (6 atoms): from 10 s (240 k-points, light settings) to 20 s (60 k-points, spin-polarised) on 4 vCPUs (Intel Xeon), summing to 56 s.", "r²SCAN+rVV10 single point, 13 runs (spin-polarised, light settings): from 5 s to 32 s (both of those: 12 atoms, 120 k-points) on 16 vCPUs, summing to 3.0 min.", "r²SCAN+rVV10 relaxation, 2 runs (6 atoms): 9 s (240 k-points, 10 steps) and 26 s (648 k-points, 6 steps) on 16 vCPUs.", "r²SCAN+rVV10 single point with band energies (6 atoms, 384 k-points, bands at 390 k-points): 11 s on 16 vCPUs (Intel Xeon).", "r²SCAN+rVV10 single point with density of states (6 atoms, 144 k-points, 1,152-point k-mesh for the density of states): 10 s on 16 vCPUs (Intel Xeon).", "r²SCAN+rVV10+SOC single point with density of states (6 atoms, 144 k-points, 1,152-point k-mesh for the density of states): 21 s on 16 vCPUs (Intel Xeon).", "Together these used 72 vCPU-minutes."]}}